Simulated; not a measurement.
{"material": "Hf₂Ga₃ on c-BN(001)", "family": "contacts to nitride semiconductors", "design": {"semiconductor": "c-BN", "face": "(001)", "contact": "Hf2Ga3"}, "name": "Hf₂Ga₃ on c-BN(001)", "semiconductor": "c-BN", "semiconductor_face": "(001)", "contact": "Hf2Ga3", "contact_structure": "relaxed from COD 1522706", "contact_space_group": "Fdd2", "spin": "none, so any magnetic order is left out", "terminating_element": null, "segregated_element": null, "method": "Periodic cells of alternating semiconductor and contact, each with two interfaces and its own orientation of the contact, which takes the strain. The learned potential PET-MAD chose each cell's endings and arrangement. Our DFT code then relaxed all but the semiconductor's middle in r²SCAN (PAW, 480 eV). A barrier joins r²SCAN's Fermi level to the bulk's HSE06 band edges through the electrostatic potential in that middle, with spin–orbit coupling in the valence edge. It and the interface energy are means of the cell's two interfaces. The interface energy is against the bulk semiconductor and the strained contact, whose strain energy is the learned potential's, at the chemical potentials given, which are in the middle of any range that is left free, and against the pure element for any added atoms. That with no reservoir has each cell at the potentials that favour it least, of those that the two crystals allow. A relaxation has settled once its forces are under 0.12 eV/Å and the next step promises under 0.03 eV, or once they are under 0.35 eV/Å and two steps have gained under 0.03 eV.", "check_against_measurements": {"summary": "This method failed its comparison with measurements on such contacts. Against published electron barriers of 13 contacts on GaN and AlN, it was 1.16 eV off (root mean square), though studies of n-type and p-type layers differ by more than that among themselves. Within one study, the difference between two contacts was 1.00 eV off, which is worse than the 0.42 eV of predicting none. AlGaN₂, BN, most compounds and interface energies are unchecked. That comparison came before the search was made to favour stoichiometric faces, and a rerun of most of its cases was still worse than predicting none. The calculated gaps of GaN and AlN are 3.15 and 5.61 eV, against a measured 3.43 (Liu et al., MRS Proceedings) and 6.02 (Physical Review B 82, 075208, 2010). So these values are this method's, and aren't known to be a real contact's.", "properties": {}}, "notes": ["every interface is clean and at 0 K; the search lets the outer 3 to 4 Å of each crystal mix, which for a reactive metal can take up most or all of the contact, as that may be only 11 Å thick", "the search is short and can miss the lowest arrangement, and the barriers have no image lowering or band bending", "the k-mesh is shifted to leave out the zone's centre, so states at a band's very edge aren't sampled; a negative barrier means that the Fermi level lies in the band, and its size is rough", "VASP supplied the band edges' small steps from the k-mesh to the true extrema, and the spin–orbit shift", "in choosing the cells, any more or less N than a stoichiometric face has was priced at whichever end of the semiconductor's range of chemical potentials favours it least"], "electron_barrier_eV": 2.65, "hole_barrier_eV": 3.14, "hse06_band_gap_eV": 5.78, "interface_energy_J_per_m2": 3.31, "interface_energy_with_no_reservoir_J_per_m2": 3.87, "values_are": "means over the cells", "cells_without_a_result": 0, "barrier_standard_error_eV": 0.19, "barrier_standard_error_is": "from the 0.27 eV by which such a contact's cells usually scatter", "chemical_potentials_against_the_elements_eV": {"B": -1.32, "N": -1.32, "Hf": -0.7, "Ga": -0.47}, "cells": [{"contact_face": "(131)", "contact_strains_percent": [5.6, -7.0], "area_angstrom2": 52.2, "formula": "B74Ga19Hf17N75", "electron_barrier_eV": 2.53, "hole_barrier_eV": 3.25, "interface_energy_J_per_m2": 3.31, "rough_electron_barriers_at_the_semiconductors_upper_and_lower_faces_from_the_field_in_its_middle_eV": [2.22, 2.85], "k_mesh": [6, 4, 1], "largest_force_eV_per_angstrom": 0.27, "relaxation_settled": true, "thickest_mixed_layer_angstrom": 0.0, "contact_atoms": 36, "contact_atoms_over_3.6_angstrom_from_the_semiconductors": 20, "structure_from_the_learned_potential": {"lattice_angstrom": [[-2.555, 5.11, 0.0], [-7.665, -5.11, 0.0], [-0.617, -3.665, 29.601]], "species": ["Ga", "Ga", "Ga", "Ga", "Ga", "Hf", "Ga", "Hf", "Hf", "Hf", "B", "N", "N", "N", "N", "N", "N", "B", "B", "B", "B", "B", "B", "B", "B", "N", "N", "N", "N", "N", "N", "N", "N", "B", "B", "B", "B", "B", "B", "B", "B", "N", "N", "N", "N", "N", "N", "N", "N", "B", "B", "B", "B", "B", "B", "B", "B", "N", "N", "N", "N", "N", "N", "N", "N", "B", "B", "B", "B", "B", "B", "B", "B", "N", "N", "N", "N", "N", "N", "N", "N", "B", "B", "B", "B", "B", "B", "B", "B", "N", "N", "N", "N", "N", "N", "N", "N", "B", "B", "B", "B", "B", "B", "B", "B", "N", "N", "N", "N", "N", "N", "N", "N", "B", "B", "B", "B", "B", "B", "B", "B", "N", "N", "N", "N", "N", "N", "N", "N", "B", "B", "B", "B", "B", "B", "B", "B", "N", "N", "N", "N", "N", "N", "N", "N", "B", "B", "B", "B", "B", "B", "B", "B", "N", "N", "N", "B", "N", "N", "Ga", "Hf", "Hf", "Hf", "Hf", "Hf", "Ga", "Ga", "Ga", "Ga", "Hf", "Ga", "Ga", "Hf", "Hf", "Hf", "Ga", "Ga", "Ga", "Ga", "Hf", "Ga", "Ga", "Hf", "Hf", "Hf"], "cartesian_positions_angstrom": [[-3.821, -1.652, -11.795], [-1.362, 2.164, -11.711], [-10.067, -0.13, -11.568], [-7.595, -0.939, -11.17], [-4.733, 2.275, -10.333], [-2.61, 0.209, -10.091], [-6.988, 1.258, -9.884], [-5.438, -1.143, -9.516], [-2.392, 3.522, -9.356], [-7.474, -3.606, -9.361], [-3.892, 1.902, -8.362], [-1.262, -0.098, -8.277], [-3.871, 0.246, -8.17], [-9.04, 0.014, -8.161], [-6.442, 0.161, -8.151], [-6.338, -2.451, -8.05], [-8.823, -2.567, -8.045], [-7.724, 0.045, -7.349], [-2.529, -0.031, -7.334], [-5.175, 0.106, -7.27], [-2.565, 5.094, -7.248], [-2.43, 2.463, -7.204], [-4.913, 2.473, -7.138], [-7.667, -2.487, -7.146], [-5.383, -2.523, -7.012], [-2.571, -1.333, -6.43], [-5.096, -1.237, -6.336], [-2.513, 1.218, -6.315], [-7.69, 1.307, -6.314], [-2.556, 3.8, -6.314], [-7.672, -1.214, -6.301], [-5.147, 1.287, -6.277], [-7.666, -3.834, -6.277], [-3.83, -1.277, -5.432], [-3.808, 3.811, -5.425], [-8.942, -1.268, -5.392], [-3.805, 1.259, -5.397], [-1.261, 1.266, -5.382], [-6.418, 1.293, -5.382], [-6.418, -1.234, -5.39], [-6.418, -3.837, -5.371], [-3.824, -0.01, -4.528], [-3.823, 2.546, -4.529], [-3.843, -2.539, -4.518], [-6.398, 0.014, -4.502], [-1.276, -0.027, -4.519], [-6.393, -2.535, -4.513], [-1.275, 2.554, -4.504], [-8.954, 0.005, -4.498], [-2.551, -0.006, -3.609], [-2.546, 2.558, -3.608], [-0.002, -0.008, -3.598], [-7.668, -2.547, -3.604], [-7.677, -0.004, -3.6], [-5.118, -2.545, -3.603], [-5.112, 0.0, -3.608], [-5.106, 2.554, -3.614], [-2.555, 1.278, -2.71], [-2.555, 3.832, -2.71], [-7.665, -3.832, -2.71], [-7.665, -1.278, -2.71], [-7.665, 1.278, -2.71], [-5.11, -1.278, -2.71], [-5.11, 1.278, -2.71], [-2.555, -1.278, -2.71], [-3.832, 3.832, -1.807], [-1.278, 1.278, -1.807], [-8.942, -1.278, -1.807], [-6.387, -3.832, -1.807], [-6.387, -1.278, -1.807], [-6.387, 1.278, -1.807], [-3.832, -1.278, -1.807], [-3.832, 1.278, -1.807], [-1.278, 0.0, -0.903], [-1.278, 2.555, -0.903], [-8.942, 0.0, -0.903], [-6.387, -2.555, -0.903], [-6.387, 0.0, -0.903], [-6.387, 2.555, -0.903], [-3.832, 0.0, -0.903], [-3.832, 2.555, -0.903], [-2.555, 2.555, 0.0], [0.0, 0.0, 0.0], [-7.665, -2.555, 0.0], [-7.665, 0.0, 0.0], [-5.11, -2.555, 0.0], [-5.11, 0.0, 0.0], [-5.11, 2.555, 0.0], [-2.555, 0.0, 0.0], [-2.555, 3.832, 0.903], [-7.665, -3.832, 0.903], [-7.665, -1.278, 0.903], [-7.665, 1.278, 0.903], [-5.11, -1.278, 0.903], [-5.11, 1.278, 0.903], [-2.555, -1.278, 0.903], [-2.555, 1.278, 0.903], [-1.278, 1.278, 1.807], [-8.942, -1.278, 1.807], [-6.387, -3.832, 1.807], [-6.387, -1.278, 1.807], [-6.387, 1.278, 1.807], [-3.832, -1.278, 1.807], [-3.832, 1.278, 1.807], [-3.832, 3.832, 1.807], [-1.278, 2.555, 2.71], [-8.942, 0.0, 2.71], [-6.387, -2.555, 2.71], [-6.387, 0.0, 2.71], [-6.387, 2.555, 2.71], [-3.832, 0.0, 2.71], [-3.832, 2.555, 2.71], [-1.278, 0.0, 2.71], [0.002, -0.009, 3.594], [-7.665, -2.554, 3.596], [-7.667, -0.013, 3.589], [-5.108, -2.548, 3.602], [-5.108, 0.001, 3.602], [-5.108, 2.557, 3.606], [-2.555, -0.006, 3.606], [-2.555, 2.555, 3.604], [-7.66, 1.267, 4.501], [-7.673, -1.279, 4.507], [-7.664, -3.847, 4.485], [-5.112, 1.276, 4.511], [-2.564, 1.273, 4.507], [-2.561, 3.833, 4.52], [-2.554, -1.277, 4.535], [-5.106, -1.263, 4.523], [-6.382, -3.835, 5.349], [-1.274, 1.269, 5.36], [-6.406, -1.263, 5.379], [-3.834, 1.257, 5.381], [-6.397, 1.272, 5.39], [-8.952, -1.294, 5.4], [-3.819, -1.263, 5.415], [-3.827, 3.836, 5.434], [-6.384, -2.537, 6.247], [-8.942, -0.039, 6.312], [-1.28, 2.518, 6.301], [-6.392, 2.562, 6.33], [-6.41, 0.019, 6.333], [-3.818, 0.023, 6.337], [-3.843, 2.557, 6.34], [-1.252, 0.029, 6.36], [-7.633, -2.792, 7.039], [-5.109, 2.301, 7.047], [-7.626, -4.855, 7.114], [-5.098, -0.068, 7.161], [-5.191, -2.52, 7.233], [-7.733, 0.093, 7.238], [-2.542, 2.278, 7.234], [-2.512, 0.321, 7.269], [-5.133, -1.245, 8.054], [-8.0, 1.34, 8.176], [-5.11, 1.423, 8.199], [-7.121, -3.851, 8.371], [-2.468, 3.085, 8.516], [-2.403, -0.394, 8.64], [-8.209, -1.797, 8.928], [-6.352, -0.022, 9.365], [-3.582, -1.959, 9.355], [-3.292, 1.34, 9.468], [-3.175, 4.573, 9.883], [-6.214, -3.265, 10.485], [-1.283, 2.149, 11.22], [-4.886, -0.992, 11.586], [-6.408, 1.385, 11.673], [-4.493, 2.88, 11.617], [-7.589, -0.923, 12.425], [-7.326, -4.408, 12.67], [-2.245, 0.256, 12.589], [-2.659, 3.11, 13.493], [-4.741, 0.764, 13.807], [-5.247, -2.8, 13.935], [-2.902, -1.58, 14.287], [-7.969, -2.608, 14.786], [-9.07, 0.061, 14.984], [-6.598, -0.628, 15.17], [-1.536, 0.31, 15.699], [-3.626, 2.208, 15.818], [-6.127, 1.725, 16.317], [-4.369, -0.642, 16.736], [-6.294, -3.117, 17.122], [-9.268, -1.592, 17.248]]}, "structure_relaxed_in_r2scan": {"lattice_angstrom": [[-2.555, 5.11, 0.0], [-7.665, -5.11, 0.0], [-0.572, -3.734, 29.711]], "species": ["Ga", "Ga", "Ga", "Ga", "Ga", "Hf", "Ga", "Hf", "Hf", "Hf", "B", "N", "N", "N", "N", "N", "N", "B", "B", "B", "B", "B", "B", "B", "B", "N", "N", "N", "N", "N", "N", "N", "N", "B", "B", "B", "B", "B", "B", "B", "B", "N", "N", "N", "N", "N", "N", "N", "N", "B", "B", "B", "B", "B", "B", "B", "B", "N", "N", "N", "N", "N", "N", "N", "N", "B", "B", "B", "B", "B", "B", "B", "B", "N", "N", "N", "N", "N", "N", "N", "N", "B", "B", "B", "B", "B", "B", "B", "B", "N", "N", "N", "N", "N", "N", "N", "N", "B", "B", "B", "B", "B", "B", "B", "B", "N", "N", "N", "N", "N", "N", "N", "N", "B", "B", "B", "B", "B", "B", "B", "B", "N", "N", "N", "N", "N", "N", "N", "N", "B", "B", "B", "B", "B", "B", "B", "B", "N", "N", "N", "N", "N", "N", "N", "N", "B", "B", "B", "B", "B", "B", "B", "B", "N", "N", "N", "B", "N", "N", "Ga", "Hf", "Hf", "Hf", "Hf", "Hf", "Ga", "Ga", "Ga", "Ga", "Hf", "Ga", "Ga", "Hf", "Hf", "Hf", "Ga", "Ga", "Ga", "Ga", "Hf", "Ga", "Ga", "Hf", "Hf", "Hf"], "cartesian_positions_angstrom": [[-3.835, -1.641, -11.807], [-1.41, 2.178, -11.754], [-10.129, -0.087, -11.589], [-7.662, -0.913, -11.194], [-4.676, 2.269, -10.386], [-2.589, 0.173, -10.064], [-7.048, 1.33, -10.016], [-5.514, -1.058, -9.554], [-2.37, 3.523, -9.364], [-7.491, -3.618, -9.36], [-3.894, 1.909, -8.365], [-1.274, -0.104, -8.266], [-3.858, 0.258, -8.17], [-9.041, 0.021, -8.164], [-6.448, 0.175, -8.153], [-6.326, -2.45, -8.075], [-8.825, -2.573, -8.047], [-7.724, 0.05, -7.36], [-2.535, -0.029, -7.334], [-5.174, 0.118, -7.286], [-2.574, 5.093, -7.262], [-2.447, 2.453, -7.216], [-4.901, 2.481, -7.151], [-7.652, -2.468, -7.163], [-5.373, -2.525, -7.041], [-2.562, -1.319, -6.416], [-5.099, -1.238, -6.346], [-2.518, 1.218, -6.315], [-7.682, 1.314, -6.318], [-2.555, 3.801, -6.322], [-7.668, -1.213, -6.297], [-5.13, 1.289, -6.277], [-7.659, -3.83, -6.288], [-3.831, -1.283, -5.451], [-3.807, 3.814, -5.438], [-8.946, -1.265, -5.42], [-3.808, 1.252, -5.411], [-1.257, 1.258, -5.416], [-6.406, 1.301, -5.409], [-6.418, -1.232, -5.404], [-6.412, -3.833, -5.396], [-3.82, -0.012, -4.524], [-3.83, 2.544, -4.521], [-3.836, -2.542, -4.516], [-6.391, 0.02, -4.506], [-1.275, -0.02, -4.516], [-6.401, -2.535, -4.505], [-1.281, 2.55, -4.512], [-8.943, 0.005, -4.5], [-2.548, -0.009, -3.616], [-2.552, 2.555, -3.615], [0.0, -0.006, -3.611], [-7.676, -2.55, -3.611], [-7.669, 0.002, -3.606], [-5.117, -2.546, -3.617], [-5.107, -0.0, -3.615], [-5.109, 2.555, -3.617], [-2.555, 1.278, -2.71], [-2.555, 3.832, -2.71], [-7.665, -3.832, -2.71], [-7.665, -1.278, -2.71], [-7.665, 1.278, -2.71], [-5.11, -1.278, -2.71], [-5.11, 1.278, -2.71], [-2.555, -1.278, -2.71], [-3.832, 3.832, -1.807], [-1.278, 1.278, -1.807], [-8.942, -1.278, -1.807], [-6.387, -3.832, -1.807], [-6.387, -1.278, -1.807], [-6.387, 1.278, -1.807], [-3.832, -1.278, -1.807], [-3.832, 1.278, -1.807], [-1.278, 0.0, -0.903], [-1.278, 2.555, -0.903], [-8.942, 0.0, -0.903], [-6.387, -2.555, -0.903], [-6.387, 0.0, -0.903], [-6.387, 2.555, -0.903], [-3.832, 0.0, -0.903], [-3.832, 2.555, -0.903], [-2.555, 2.555, 0.0], [0.0, 0.0, 0.0], [-7.665, -2.555, 0.0], [-7.665, 0.0, 0.0], [-5.11, -2.555, 0.0], [-5.11, 0.0, 0.0], [-5.11, 2.555, 0.0], [-2.555, 0.0, 0.0], [-2.555, 3.832, 0.903], [-7.665, -3.832, 0.903], [-7.665, -1.278, 0.903], [-7.665, 1.278, 0.903], [-5.11, -1.278, 0.903], [-5.11, 1.278, 0.903], [-2.555, -1.278, 0.903], [-2.555, 1.278, 0.903], [-1.278, 1.278, 1.807], [-8.942, -1.278, 1.807], [-6.387, -3.832, 1.807], [-6.387, -1.278, 1.807], [-6.387, 1.278, 1.807], [-3.832, -1.278, 1.807], [-3.832, 1.278, 1.807], [-3.832, 3.832, 1.807], [-1.278, 2.555, 2.71], [-8.942, 0.0, 2.71], [-6.387, -2.555, 2.71], [-6.387, 0.0, 2.71], [-6.387, 2.555, 2.71], [-3.832, 0.0, 2.71], [-3.832, 2.555, 2.71], [-1.278, 0.0, 2.71], [0.002, -0.002, 3.605], [-7.662, -2.55, 3.601], [-7.667, -0.004, 3.606], [-5.108, -2.543, 3.612], [-5.108, -0.003, 3.612], [-5.109, 2.557, 3.619], [-2.556, -0.005, 3.613], [-2.559, 2.556, 3.611], [-7.656, 1.281, 4.502], [-7.669, -1.275, 4.506], [-7.654, -3.836, 4.493], [-5.114, 1.274, 4.513], [-2.555, 1.274, 4.507], [-2.56, 3.83, 4.521], [-2.545, -1.273, 4.533], [-5.105, -1.266, 4.526], [-6.367, -3.83, 5.38], [-1.261, 1.266, 5.379], [-6.4, -1.256, 5.413], [-3.837, 1.259, 5.406], [-6.401, 1.264, 5.417], [-8.949, -1.298, 5.416], [-3.816, -1.27, 5.444], [-3.827, 3.839, 5.456], [-6.384, -2.53, 6.264], [-8.943, -0.047, 6.317], [-1.262, 2.513, 6.292], [-6.402, 2.546, 6.337], [-6.415, 0.021, 6.346], [-3.812, 0.014, 6.336], [-3.84, 2.558, 6.34], [-1.249, 0.033, 6.35], [-7.63, -2.721, 7.072], [-5.118, 2.318, 7.094], [-7.635, -4.898, 7.148], [-5.092, -0.042, 7.228], [-5.189, -2.516, 7.29], [-7.733, 0.054, 7.262], [-2.528, 2.315, 7.219], [-2.509, 0.279, 7.259], [-5.105, -1.248, 8.1], [-8.021, 1.314, 8.165], [-5.118, 1.38, 8.194], [-7.127, -3.839, 8.332], [-2.431, 3.092, 8.489], [-2.356, -0.422, 8.604], [-8.187, -1.906, 9.054], [-6.419, -0.048, 9.448], [-3.516, -1.931, 9.431], [-3.216, 1.357, 9.38], [-3.096, 4.572, 9.906], [-6.214, -3.28, 10.545], [-1.418, 2.136, 11.315], [-4.92, -1.036, 11.648], [-6.392, 1.475, 11.732], [-4.32, 2.728, 11.612], [-7.65, -0.858, 12.387], [-7.443, -4.266, 12.793], [-2.391, 0.08, 12.367], [-2.659, 3.156, 13.634], [-4.716, 0.746, 13.84], [-5.221, -2.776, 13.995], [-2.846, -1.534, 14.361], [-7.923, -2.6, 14.865], [-9.068, 0.091, 15.067], [-6.623, -0.576, 15.142], [-1.514, 0.314, 15.836], [-3.64, 2.168, 15.875], [-6.129, 1.711, 16.386], [-4.384, -0.652, 16.762], [-6.304, -3.131, 17.224], [-9.276, -1.613, 17.282]]}}, {"contact_face": "(131)", "contact_strains_percent": [5.6, -7.0], "area_angstrom2": 52.2, "formula": "B74Ga25Hf19N75", "electron_barrier_eV": 2.76, "hole_barrier_eV": 3.03, "interface_energy_J_per_m2": 3.31, "rough_electron_barriers_at_the_semiconductors_upper_and_lower_faces_from_the_field_in_its_middle_eV": [2.87, 2.64], "k_mesh": [6, 4, 1], "largest_force_eV_per_angstrom": 0.302, "relaxation_settled": true, "thickest_mixed_layer_angstrom": 0.0, "contact_atoms": 44, "contact_atoms_over_3.6_angstrom_from_the_semiconductors": 28, "structure_from_the_learned_potential": {"lattice_angstrom": [[5.11, 2.555, 0.0], [-5.11, 7.665, 0.0], [0.788, 0.239, 32.316]], "species": ["Ga", "Ga", "Ga", "Ga", "Ga", "Ga", "Hf", "Hf", "Hf", "Hf", "N", "B", "N", "N", "N", "N", "N", "B", "B", "B", "B", "B", "B", "B", "B", "N", "N", "N", "N", "N", "N", "N", "N", "B", "B", "B", "B", "B", "B", "B", "B", "N", "N", "N", "N", "N", "N", "N", "N", "B", "B", "B", "B", "B", "B", "B", "B", "N", "N", "N", "N", "N", "N", "N", "N", "B", "B", "B", "B", "B", "B", "B", "B", "N", "N", "N", "N", "N", "N", "N", "N", "B", "B", "B", "B", "B", "B", "B", "B", "N", "N", "N", "N", "N", "N", "N", "N", "B", "B", "B", "B", "B", "B", "B", "B", "N", "N", "N", "N", "N", "N", "N", "N", "B", "B", "B", "B", "B", "B", "B", "B", "N", "N", "N", "N", "N", "N", "N", "N", "B", "B", "B", "B", "B", "B", "B", "B", "N", "N", "N", "N", "N", "N", "N", "N", "B", "B", "B", "B", "B", "B", "B", "B", "N", "N", "N", "N", "N", "B", "Ga", "Ga", "Hf", "Hf", "Hf", "Ga", "Ga", "Ga", "Ga", "Hf", "Ga", "Hf", "Hf", "Hf", "Ga", "Ga", "Ga", "Ga", "Hf", "Ga", "Ga", "Hf", "Hf", "Hf", "Ga", "Ga", "Ga", "Ga", "Hf", "Ga", "Ga", "Hf", "Hf", "Hf"], "cartesian_positions_angstrom": [[-0.442, 5.08, -11.732], [3.316, 2.617, -11.692], [1.122, 1.053, -11.585], [0.16, 8.801, -11.208], [-1.652, 3.441, -10.174], [-2.644, 5.768, -10.186], [1.39, 3.866, -10.044], [0.102, 6.717, -9.47], [-0.335, 1.124, -9.387], [-2.342, 8.712, -9.376], [1.271, 2.477, -8.301], [-3.712, 5.749, -8.299], [1.163, 5.224, -8.229], [-1.304, 2.635, -8.206], [-3.812, 7.363, -8.091], [3.823, 2.433, -8.072], [-1.274, 7.472, -8.036], [2.551, 5.172, -7.369], [0.006, 2.586, -7.347], [2.54, 2.525, -7.274], [-0.004, 10.126, -7.208], [-0.049, 7.681, -7.187], [-2.547, 7.569, -7.163], [0.276, 5.136, -7.094], [-2.755, 5.187, -7.071], [2.531, 3.847, -6.4], [0.005, 3.856, -6.394], [-0.005, 1.279, -6.374], [-2.557, 3.876, -6.376], [-2.586, 8.916, -6.316], [0.023, 6.371, -6.29], [-0.021, 8.923, -6.256], [-2.538, 6.371, -6.211], [3.827, 3.832, -5.463], [1.256, 1.277, -5.427], [1.306, 3.836, -5.425], [-1.271, 3.838, -5.437], [-1.306, 8.938, -5.393], [1.294, 6.397, -5.373], [-3.857, 6.384, -5.339], [-1.27, 6.378, -5.353], [-1.27, 2.553, -4.552], [1.298, 5.11, -4.518], [1.274, 2.564, -4.53], [3.816, 2.56, -4.526], [-1.268, 5.092, -4.499], [-3.852, 7.673, -4.503], [-1.283, 7.666, -4.483], [1.28, 7.657, -4.478], [-0.005, 7.666, -3.58], [5.097, 2.56, -3.607], [2.555, 2.556, -3.613], [2.573, 5.112, -3.617], [-2.55, 5.106, -3.578], [-2.571, 7.668, -3.592], [-0.003, 2.558, -3.62], [0.013, 5.104, -3.598], [0.0, 8.942, -2.71], [0.0, 1.278, -2.71], [2.555, 3.832, -2.71], [2.555, 6.387, -2.71], [-2.555, 6.387, -2.71], [-2.555, 8.942, -2.71], [0.0, 3.832, -2.71], [0.0, 6.387, -2.71], [1.278, 6.387, -1.807], [-3.832, 6.387, -1.807], [-1.278, 8.942, -1.807], [3.832, 3.832, -1.807], [-1.278, 3.832, -1.807], [-1.278, 6.387, -1.807], [1.278, 1.278, -1.807], [1.278, 3.832, -1.807], [1.278, 7.665, -0.903], [-3.832, 7.665, -0.903], [3.832, 2.555, -0.903], [-1.278, 2.555, -0.903], [-1.278, 5.11, -0.903], [-1.278, 7.665, -0.903], [1.278, 2.555, -0.903], [1.278, 5.11, -0.903], [2.555, 5.11, 0.0], [-2.555, 5.11, 0.0], [0.0, 7.665, 0.0], [5.11, 2.555, 0.0], [0.0, 2.555, 0.0], [0.0, 5.11, 0.0], [-2.555, 7.665, 0.0], [2.555, 2.555, 0.0], [2.555, 6.387, 0.903], [-2.555, 6.387, 0.903], [0.0, 8.942, 0.903], [0.0, 1.278, 0.903], [0.0, 3.832, 0.903], [0.0, 6.387, 0.903], [-2.555, 8.942, 0.903], [2.555, 3.832, 0.903], [3.832, 3.832, 1.807], [-1.278, 3.832, 1.807], [1.278, 6.387, 1.807], [-3.832, 6.387, 1.807], [1.278, 1.278, 1.807], [1.278, 3.832, 1.807], [-1.278, 6.387, 1.807], [-1.278, 8.942, 1.807], [-1.278, 2.555, 2.71], [-1.278, 5.11, 2.71], [1.278, 7.665, 2.71], [-3.832, 7.665, 2.71], [1.278, 2.555, 2.71], [1.278, 5.11, 2.71], [-1.278, 7.665, 2.71], [3.832, 2.555, 2.71], [5.106, 2.554, 3.602], [-0.007, 2.551, 3.603], [2.559, 5.113, 3.598], [-2.551, 5.11, 3.605], [-2.546, 7.67, 3.606], [2.564, 2.559, 3.599], [-0.007, 5.104, 3.601], [-0.004, 7.665, 3.61], [-2.548, 6.391, 4.518], [2.556, 3.838, 4.502], [0.001, 8.947, 4.519], [0.005, 1.27, 4.515], [2.571, 1.285, 4.509], [-0.018, 3.827, 4.514], [-0.009, 6.377, 4.526], [2.555, 6.384, 4.523], [1.263, 3.833, 5.364], [-3.819, 6.392, 5.392], [1.274, 6.365, 5.398], [-1.263, 8.952, 5.411], [1.291, 1.286, 5.386], [-1.285, 6.382, 5.418], [3.838, 3.849, 5.401], [-1.29, 3.814, 5.422], [1.295, 7.68, 6.292], [1.276, 2.554, 6.286], [1.262, 5.064, 6.293], [-3.788, 7.677, 6.338], [3.849, 2.548, 6.333], [-1.264, 7.656, 6.362], [-1.312, 2.555, 6.351], [-1.302, 5.128, 6.371], [2.559, 2.761, 7.031], [-2.529, 7.699, 7.134], [-2.592, 4.944, 7.147], [0.046, 7.711, 7.26], [2.477, 5.036, 7.267], [-0.046, 2.584, 7.27], [0.04, 5.09, 7.271], [-5.031, 7.687, 7.344], [0.092, 8.958, 8.112], [2.492, 3.678, 8.113], [0.286, 6.414, 8.136], [0.146, 1.351, 8.138], [-0.101, 3.853, 8.159], [1.965, 6.418, 8.371], [-2.5, 7.603, 9.243], [3.859, 3.755, 9.468], [1.182, 2.721, 9.572], [-1.138, 5.035, 9.618], [0.562, 7.967, 9.803], [2.029, 5.642, 10.475], [-1.71, 9.309, 11.088], [-4.043, 7.877, 11.262], [0.282, 3.984, 11.859], [3.732, 4.272, 12.033], [-0.316, 6.504, 12.085], [-2.595, 4.676, 12.752], [-0.047, 9.07, 13.288], [1.664, 2.027, 13.353], [-2.309, 7.297, 13.616], [1.805, 4.83, 14.042], [-0.609, 3.373, 14.278], [3.739, 3.396, 14.666], [-0.35, 6.019, 15.156], [1.569, 8.09, 15.263], [-4.112, 8.029, 15.642], [-1.345, 8.748, 16.148], [1.292, 3.133, 16.393], [2.853, 6.066, 16.575], [4.138, 3.811, 17.169], [-2.075, 6.323, 17.387], [0.642, 7.404, 17.595], [-0.106, 4.924, 17.896], [-4.265, 7.489, 18.495], [2.691, 1.938, 18.469], [2.278, 4.453, 19.036], [-0.102, 2.702, 19.54], [-2.582, 4.639, 19.727], [-1.034, 7.565, 19.832]]}, "structure_relaxed_in_r2scan": {"lattice_angstrom": [[5.11, 2.555, 0.0], [-5.11, 7.665, 0.0], [0.777, 0.298, 32.351]], "species": ["Ga", "Ga", "Ga", "Ga", "Ga", "Ga", "Hf", "Hf", "Hf", "Hf", "N", "B", "N", "N", "N", "N", "N", "B", "B", "B", "B", "B", "B", "B", "B", "N", "N", "N", "N", "N", "N", "N", "N", "B", "B", "B", "B", "B", "B", "B", "B", "N", "N", "N", "N", "N", "N", "N", "N", "B", "B", "B", "B", "B", "B", "B", "B", "N", "N", "N", "N", "N", "N", "N", "N", "B", "B", "B", "B", "B", "B", "B", "B", "N", "N", "N", "N", "N", "N", "N", "N", "B", "B", "B", "B", "B", "B", "B", "B", "N", "N", "N", "N", "N", "N", "N", "N", "B", "B", "B", "B", "B", "B", "B", "B", "N", "N", "N", "N", "N", "N", "N", "N", "B", "B", "B", "B", "B", "B", "B", "B", "N", "N", "N", "N", "N", "N", "N", "N", "B", "B", "B", "B", "B", "B", "B", "B", "N", "N", "N", "N", "N", "N", "N", "N", "B", "B", "B", "B", "B", "B", "B", "B", "N", "N", "N", "N", "N", "B", "Ga", "Ga", "Hf", "Hf", "Hf", "Ga", "Ga", "Ga", "Ga", "Hf", "Ga", "Hf", "Hf", "Hf", "Ga", "Ga", "Ga", "Ga", "Hf", "Ga", "Ga", "Hf", "Hf", "Hf", "Ga", "Ga", "Ga", "Ga", "Hf", "Ga", "Ga", "Hf", "Hf", "Hf"], "cartesian_positions_angstrom": [[-0.475, 5.081, -11.767], [3.326, 2.587, -11.728], [1.149, 1.082, -11.584], [0.202, 8.832, -11.23], [-1.72, 3.425, -10.277], [-2.611, 5.788, -10.227], [1.367, 3.842, -10.068], [0.15, 6.734, -9.495], [-0.37, 1.159, -9.388], [-2.34, 8.696, -9.377], [1.255, 2.477, -8.293], [-3.663, 5.768, -8.321], [1.158, 5.217, -8.236], [-1.315, 2.639, -8.212], [-3.803, 7.37, -8.093], [3.81, 2.447, -8.099], [-1.232, 7.463, -8.054], [2.549, 5.17, -7.374], [-0.012, 2.588, -7.35], [2.538, 2.546, -7.292], [-0.01, 10.122, -7.225], [-0.009, 7.683, -7.198], [-2.537, 7.566, -7.174], [0.274, 5.134, -7.103], [-2.75, 5.188, -7.086], [2.535, 3.852, -6.386], [0.009, 3.856, -6.38], [-0.0, 1.269, -6.372], [-2.557, 3.873, -6.364], [-2.569, 8.92, -6.329], [0.024, 6.379, -6.287], [-0.013, 8.925, -6.264], [-2.535, 6.376, -6.208], [3.832, 3.838, -5.478], [1.266, 1.274, -5.453], [1.307, 3.83, -5.442], [-1.271, 3.842, -5.451], [-1.296, 8.936, -5.406], [1.295, 6.394, -5.385], [-3.852, 6.392, -5.353], [-1.263, 6.374, -5.363], [-1.277, 2.56, -4.55], [1.296, 5.105, -4.522], [1.272, 2.559, -4.542], [3.818, 2.564, -4.53], [-1.259, 5.093, -4.509], [-3.846, 7.677, -4.506], [-1.274, 7.66, -4.493], [1.278, 7.66, -4.488], [-0.003, 7.666, -3.593], [5.101, 2.563, -3.617], [2.55, 2.558, -3.626], [2.565, 5.107, -3.621], [-2.546, 5.105, -3.601], [-2.56, 7.669, -3.606], [0.0, 2.556, -3.632], [0.011, 5.102, -3.608], [0.0, 8.942, -2.71], [0.0, 1.278, -2.71], [2.555, 3.832, -2.71], [2.555, 6.387, -2.71], [-2.555, 6.387, -2.71], [-2.555, 8.942, -2.71], [0.0, 3.832, -2.71], [0.0, 6.387, -2.71], [1.278, 6.387, -1.807], [-3.832, 6.387, -1.807], [-1.278, 8.942, -1.807], [3.832, 3.832, -1.807], [-1.278, 3.832, -1.807], [-1.278, 6.387, -1.807], [1.278, 1.278, -1.807], [1.278, 3.832, -1.807], [1.278, 7.665, -0.903], [-3.832, 7.665, -0.903], [3.832, 2.555, -0.903], [-1.278, 2.555, -0.903], [-1.278, 5.11, -0.903], [-1.278, 7.665, -0.903], [1.278, 2.555, -0.903], [1.278, 5.11, -0.903], [2.555, 5.11, 0.0], [-2.555, 5.11, 0.0], [0.0, 7.665, 0.0], [5.11, 2.555, 0.0], [0.0, 2.555, 0.0], [0.0, 5.11, 0.0], [-2.555, 7.665, 0.0], [2.555, 2.555, 0.0], [2.555, 6.387, 0.903], [-2.555, 6.387, 0.903], [0.0, 8.942, 0.903], [0.0, 1.278, 0.903], [0.0, 3.832, 0.903], [0.0, 6.387, 0.903], [-2.555, 8.942, 0.903], [2.555, 3.832, 0.903], [3.832, 3.832, 1.807], [-1.278, 3.832, 1.807], [1.278, 6.387, 1.807], [-3.832, 6.387, 1.807], [1.278, 1.278, 1.807], [1.278, 3.832, 1.807], [-1.278, 6.387, 1.807], [-1.278, 8.942, 1.807], [-1.278, 2.555, 2.71], [-1.278, 5.11, 2.71], [1.278, 7.665, 2.71], [-3.832, 7.665, 2.71], [1.278, 2.555, 2.71], [1.278, 5.11, 2.71], [-1.278, 7.665, 2.71], [3.832, 2.555, 2.71], [5.11, 2.559, 3.614], [-0.005, 2.551, 3.611], [2.557, 5.107, 3.606], [-2.554, 5.113, 3.614], [-2.549, 7.669, 3.612], [2.559, 2.556, 3.607], [-0.008, 5.111, 3.612], [0.0, 7.665, 3.62], [-2.549, 6.394, 4.517], [2.555, 3.834, 4.499], [0.008, 8.948, 4.522], [0.002, 1.277, 4.521], [2.568, 1.281, 4.512], [-0.018, 3.83, 4.509], [-0.009, 6.381, 4.526], [2.554, 6.384, 4.51], [1.263, 3.829, 5.387], [-3.811, 6.397, 5.418], [1.272, 6.368, 5.404], [-1.26, 8.954, 5.423], [1.286, 1.288, 5.41], [-1.289, 6.389, 5.438], [3.831, 3.85, 5.422], [-1.294, 3.816, 5.435], [1.291, 7.675, 6.29], [1.28, 2.558, 6.286], [1.251, 5.073, 6.283], [-3.78, 7.678, 6.338], [3.857, 2.555, 6.319], [-1.276, 7.664, 6.348], [-1.324, 2.559, 6.345], [-1.296, 5.127, 6.377], [2.567, 2.704, 7.066], [-2.527, 7.762, 7.177], [-2.596, 4.927, 7.154], [0.032, 7.715, 7.248], [2.463, 5.042, 7.272], [-0.054, 2.583, 7.263], [0.045, 5.1, 7.272], [-5.035, 7.695, 7.328], [0.059, 8.967, 8.087], [2.501, 3.686, 8.104], [0.279, 6.43, 8.135], [0.134, 1.358, 8.118], [-0.1, 3.859, 8.152], [1.928, 6.425, 8.372], [-2.438, 7.702, 9.27], [3.871, 3.749, 9.47], [1.18, 2.688, 9.535], [-1.113, 5.034, 9.608], [0.565, 8.049, 9.78], [2.037, 5.703, 10.451], [-1.696, 9.326, 11.117], [-4.074, 7.933, 11.264], [0.387, 4.054, 11.856], [3.757, 4.366, 12.009], [-0.329, 6.546, 12.032], [-2.588, 4.719, 12.758], [-0.052, 9.109, 13.31], [1.699, 2.039, 13.373], [-2.313, 7.316, 13.618], [1.839, 4.862, 14.041], [-0.584, 3.424, 14.26], [3.79, 3.469, 14.662], [-0.341, 6.04, 15.15], [1.549, 8.114, 15.268], [-4.087, 8.063, 15.636], [-1.318, 8.803, 16.152], [1.268, 3.168, 16.415], [2.885, 6.098, 16.567], [4.13, 3.825, 17.193], [-2.073, 6.369, 17.374], [0.649, 7.438, 17.614], [-0.122, 4.971, 17.911], [-4.241, 7.565, 18.511], [2.708, 1.999, 18.455], [2.267, 4.504, 19.08], [-0.115, 2.741, 19.551], [-2.6, 4.708, 19.772], [-1.049, 7.637, 19.833]]}}], "notes_on_the_results": {"notes": ["the search could add or remove atoms at the chemical potentials given, as if from a reservoir, and the interface energy includes what that gained; had the two crystals been their only source, with pure elements left over, the same cells would give 3.87 J/m², or less if those elements reacted in turn"]}, "run_times": ["structure search with the learned potential PET-MAD, 2 runs (185 to 193 atoms): 872 to 888 s each on 16 vCPUs (Intel Xeon).", "r²SCAN relaxation in our DFT code, 2 runs (185 to 193 atoms): 318 to 365 s each on 16 vCPUs (AMD EPYC).", "r²SCAN single point in our DFT code (185 atoms): 811 s on 16 vCPUs (AMD EPYC).", "r²SCAN single point in our DFT code (193 atoms): 280 s on 16 vCPUs (AMD EPYC)."]}